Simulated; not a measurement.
{"formula": "K6MgS4", "space_group": "P6_3mc", "property": "Bader charges", "method": {"name": "r²SCAN+rVV10, with Bader's analysis of the density", "program": "our DFT code", "known_error": "In our tests on over 100 crystals, our DFT code's and VASP's mean charges of an element differed by 0.01 e in the median, and by about 0.3 e at most, in perchlorates, where our DFT code's match a calculation with all the electrons."}, "notes": ["A Bader charge is not an oxidation state: in a salt it's usually smaller, and in an alloy it also counts how the atoms share the space.", "Our own script averages the atoms' charges, and gives any maximum of the density on a bond between two like atoms of a non-metal or metalloid to those atoms.", "The remaining notes are on the crystal's structure and ground state.", "The gap in r²SCAN+rVV10 is typically 20 to 30% too narrow, by our tests."], "structure": {"cell": {"a": 9.866, "c": 7.593}, "sites": [["K", "6c", 0.1466, 0.8534, 0], ["K", "6c", 0.4712, 0.5288, 0.3186], ["Mg", "2b", "1/3", "2/3", 0.7036], ["S", "2b", "1/3", "2/3", 0.0302], ["S", "6c", 0.1951, 0.8049, 0.6029]], "relaxed_in": "r²SCAN+rVV10", "starting_structure": "a calculated one from the Alexandria database"}, "values": {"mean_charges_e": {"K": 0.78, "Mg": 1.65, "S": -1.59}, "mean_basin_volumes_Å3": {"K": 22.2, "Mg": 6.3, "S": 42.1}}, "ground_state": {"method": "r²SCAN+rVV10", "program": "our DFT code", "energy_above_hull_meV_per_atom": 0, "magnetic_order": "none"}, "notes_on_the_results": {"notes": ["The basins leave out 4% of the cell, where the density is under 0.001 electrons per bohr³."]}, "run_times": {"this_property": ["Our DFT code, r²SCAN+rVV10 single point with Bader charges (22 atoms, 80 k-points): 25 s on 16 vCPUs (Intel Xeon)."]}}